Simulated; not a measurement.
{"formula": "Sn3PS4F3", "space_group": "R3", "property": "spin–orbit splittings at the band edges", "method": {"name": "r²SCAN with spin–orbit coupling", "program": "dft", "known_error": "In our tests on 11 semiconductors with no atom heavier than tellurium, r²SCAN's split-off energies were typically 5% under the measured ones (in Carrier and Wei, arXiv:cond-mat/0403409), while its gaps are usually too narrow, and its spin splittings have had only one test against measurement (Sakano et al., arXiv:1205.3005)."}, "notes": ["The bands, and so the gap, were made self-consistent with spin–orbit coupling, with no atom moved.", "Coordinates of k are in the reciprocal axes of the conventional cell.", "The remaining notes are on the crystal's structure and ground state.", "The gap in r²SCAN is typically 20 to 30% too narrow, by our tests."], "caution": "The crystal's structure or ground state is in some doubt; see the notes after the results.", "structure": {"cell": {"a": 12.909, "c": 5.929}, "sites": [["Sn", "9b", 0.092, 0.5293, 0], ["P", "3a", 0, 0, 0.91], ["S", "3a", 0, 0, 0.5659], ["S", "9b", -0.1134, 0.8299, 1.0243], ["F", "9b", 0.099, 0.3897, 0.163]], "relaxed_in": "r²SCAN", "starting_structure": "a calculated one from the Open Quantum Materials Database"}, "values": {"r²SCAN_gap_without_the_coupling_eV": 2.57, "r²SCAN_gap_with_the_coupling_eV": 2.53, "valence_top_at": "near k = (0, 0, 0.38)", "conduction_bottom_at": "near k = (0, 0.94, 0.5)", "valence_spin_splitting_meV": 31, "conduction_spin_splitting_meV": 7, "conduction_spin_splitting_coefficient_α_eV_Å": 0.1}, "ground_state": {"method": "r²SCAN", "program": "dft", "energy_above_hull_meV_per_atom": 49, "magnetic_order": "none"}, "notes_on_the_results": {"notes": ["Without the coupling, neither edge is a threefold level that lies clear of the other bands, so no split-off energy is given.", "Spins at the valence edge: the band's two branches lie 31 meV apart, with their spins along [0 0 1]. The edge is a valley away from the k-points at which time reversal makes them meet, so it has no linear coefficient. Of such points the band comes nearest to the edge at the zone-boundary point k = (0.5, 0, 0.5), 39 meV lower, near which its branches part by 2αk, with α of 0.06 eV Å roughly along [3 2 3], under 0.05 along [1 1 −3], and next to nothing at right angles to both.", "Spins at the conduction edge: the band's two branches lie 7.2 meV apart. The edge lies 0.035 Å⁻¹ from the zone-boundary point k = (0, 1, 0.5), where time reversal makes them meet, and 1.5 meV lower than the band there. Near that point they part by 2αk, with a linear coefficient α of 0.10 eV Å across [0 0 1] and under 0.05 along it. The spins circle round the point at right angles to k, in Rashba's pattern. Their component along any one axis makes up at most 46% of their squared length, with each direction of k weighted by its splitting squared. Rashba's pattern makes up 85% of the spins' squared length, with the same weights.", "The remaining notes are on the crystal's structure and ground state.", "The crystal's relaxation moved far from the starting structure."]}, "run_times": {"this_property": ["r²SCAN+SOC single point with band energies (11 atoms, 36 k-points, with a search for the band edges over many further k-points): 33 s on 16 vCPUs (AMD EPYC)."]}}